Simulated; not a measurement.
{"formula": "La10Ga3Bi3", "space_group": "P-62m", "property": "orbital make-up of the electronic states", "method": {"name": "r²SCAN, with Löwdin's projections of the states", "program": "our DFT code", "known_error": "In our tests on 61 crystals, our DFT code and VASP agreed within 0.05 eV on a centre and 1 point on a share nine times in ten, but another choice of orbitals often changes a share by 10 to 60% of itself, and typically moves a centre by 0.1 eV, or by 0.3 for an early metal's d and 0.7 for a metal's p."}, "notes": ["Our DFT code projects the states on free atoms' orbitals, made orthogonal by Löwdin's method, and our own script averages over energy, so counts and shares are approximate.", "A shell's centre is the mean energy of the middle 80% of its filled states, over all its element's atoms, and its marks are the means around their 10% and 90% points. Its count includes its share of the bonds, so a formally empty shell has one too.", "Energies are from the Fermi level, and states are counted down to −12 eV, or −17 for La 5d, Ga 4s, Ga 4p, Bi 6s and Bi 6p. A shell may have gaps between its marks, so its centre is a mean and needn't be a level. Weight in a distant band can pull a mark far out, and the centre too.", "Densities of states are of both spins, and are converged to about 5%, except beside narrow peaks and in dips. Those at the Fermi level are averaged over about 0.1 eV, so beside a steep edge they take in its tail.", "The rest of the states lies in shells that aren't named, such as most elements' outer s, or in no orbital, as between the atoms. Most metals' empty p shells aren't projected on, so their neighbours' counts and shares take in part of that weight.", "The d shell of La is wide enough to take in part of the neighbours' states, so its weight in the filled states and at the Fermi level can be too high.", "The f shell of La is empty in the free atom, so its count is mixed in from other states, and its weight in the filled states and at the Fermi level depends much on the projection.", "These states are calculated without spin–orbit coupling, which would split Bi 6p."], "structure": {"cell": {"a": 9.386, "c": 6.981}, "sites": [["La", "3f", 0.2374, 0, 0], ["La", "3g", 0.7544, 0, 0.5], ["La", "4h", "1/3", "2/3", 0.2197], ["Ga", "3f", 0.6077, 0, 0], ["Bi", "3g", 0.3943, 0, 0.5]], "relaxed_in": "r²SCAN", "starting_structure": "a calculated one from the Alexandria database"}, "values": {"filled_shells": {"La 5d": {"electrons_per_atom": 2.1, "centre_eV": -1.37, "lower_mark_eV": null, "upper_mark_eV": -0.2}, "La 4f": {"electrons_per_atom": 0.1, "centre_eV": -1.03, "lower_mark_eV": -3.2, "upper_mark_eV": -0.1}, "Ga 4s": {"electrons_per_atom": 1.2, "centre_eV": -5.55, "lower_mark_eV": -5.8, "upper_mark_eV": -4.4}, "Ga 4p": {"electrons_per_atom": 2.2, "centre_eV": -0.9, "lower_mark_eV": -2.4, "upper_mark_eV": -0.2}, "Bi 6s": {"electrons_per_atom": 1.6, "centre_eV": -10.91, "lower_mark_eV": -11.1, "upper_mark_eV": -10.5}, "Bi 6p": {"electrons_per_atom": 3.6, "centre_eV": -2.54, "lower_mark_eV": -3.2, "upper_mark_eV": -1.3}}, "states_at_the_fermi_level_per_eV_per_atom": 0.89, "mean_states_per_eV_per_atom_in_ranges_from_the_fermi_level": {"−1.5 to 0 eV": 0.97, "−0.3 to 0 eV": 1.07, "0 to 0.3 eV": 0.9, "0 to 1.5 eV": 1.24}, "shares_at_the_fermi_level_percent": {"La 5d": 68, "Ga 4p": 14, "La 4f": 6, "Bi 6p": 3, "the rest": 9}, "states_at_the_fermi_level_per_eV_per_atom_of_its_element": {"La 5d": 0.96, "La 4f": 0.081, "Ga 4s": 0.01, "Ga 4p": 0.66, "Bi 6s": 0.012, "Bi 6p": 0.15}}, "ground_state": {"method": "r²SCAN", "program": "our DFT code", "energy_above_hull_meV_per_atom": 67, "magnetic_order": "none"}, "notes_on_the_results": {"notes": ["Part of La 5d lies far down, among the s bands, which pull its lower mark down to −4.8 eV, so that isn't given as a value.", "Within 1.5 eV of the Fermi level the density of states, per eV and atom and averaged over about 0.1 eV, is highest (2.48) at the upper end of that range. Within 1.5 eV of the Fermi level it is lowest (0.33) at the lower end of that range."]}, "run_times": {"this_property": ["Our DFT code, r²SCAN single point with density of states (16 atoms, 5×5×5 k-mesh, 640-point k-mesh for the density of states): 2.3 min on 16 vCPUs (Intel Xeon)."]}}